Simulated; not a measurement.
{"formula": "LaInAs", "space_group": "P4/nmm", "property": "plasma frequency and Fermi velocity", "method": {"name": "r²SCAN+rVV10", "program": "The DFT code and BoltzTraP2 26.3.1", "known_error": "In our tests on 28 metals, its plasma frequencies missed the measured ones by 13% in the median and were mostly too high, most of all in the magnets Fe and FeSn, at 1.7 and 2.6 times the measured."}, "notes": ["BoltzTraP2 interpolated the bands from 288 irreducible k-points. The sums over the Fermi surface are at 300 K, without spin–orbit coupling. The plasma frequency is Drude's, unscreened. All electrons are taken to have one mean free path λ, which isn't calculated. Correlations that make electrons heavier are left out."], "values": {"plasma_frequency_eV": 4.64, "rms_fermi_velocity_1e5_m_per_s": 8.76, "resistivity_times_mean_free_path_1e-16_ohm_m2": 22.5, "lowest_plasma_frequency_eV": 2.18, "highest_plasma_frequency_eV": 5.47, "resistivity_times_mean_free_path_along_best_axis_1e-16_ohm_m2": 16.8, "resistivity_times_mean_free_path_along_worst_axis_1e-16_ohm_m2": 71.5}, "structure": {"origin_choice": 2, "cell": {"a": 4.341, "c": 8.977}, "sites": [["La", "2c", 0.25, 0.25, 0.1749], ["In", "2c", 0.25, 0.25, 0.5428], ["As", "2c", 0.25, 0.25, 0.8399]], "relaxed_in": "r²SCAN+rVV10", "starting_structure": "a calculated one from the Alexandria database"}, "ground_state": {"method": "r²SCAN+rVV10", "program": "dft", "energy_above_hull_meV_per_atom": 54, "magnetic_order": "none"}, "notes_on_the_results": {"notes": ["The plasma frequency is 5.47 eV in the ab plane and 2.18 along c, with a root mean square of 4.64. On their own k-mesh, these sums have 0.30 states per eV and atom at the Fermi level.", "The resistivity times λ is 16.8 × 10⁻¹⁶ Ω m² in the ab plane and 71.5 along c, with a harmonic mean of 22.5."]}, "run_times": {"this_property": ["r²SCAN+rVV10 single point with band energies (6 atoms, 294 k-points, bands at 56 k-points): 10 s on 4 vCPUs (AMD EPYC).", "r²SCAN+rVV10 single point with band energies, 4 runs (6 atoms, 294 k-points): from 7 s (bands at 288 k-points) to 11 s (bands at 320 k-points) on 16 vCPUs (AMD EPYC), summing to 36 s.", "BoltzTraP2, band interpolation and Boltzmann transport, 3 runs (6 atoms, 4 bands): from 6 s (288 irreducible k-points) to 8 s (126 irreducible k-points) on 4 vCPUs (Intel Xeon), summing to 21 s.", "Together these used 12 vCPU-minutes."]}}